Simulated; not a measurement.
{"formula": "CaYCr2O8", "space_group": "F222", "property": "orbital make-up of the electronic states", "method": {"name": "r²SCAN+U (U = 1 eV on Cr), with Löwdin's projections of the states", "program": "our DFT code", "known_error": "In our tests on eleven compounds of Cr to Ni, VASP's U, which acts on other orbitals than our DFT code's, gave the d states 1 to 9 points more of the valence edge, in one made the lowest empty state another band's, and moved the d states' centre up by up to 0.4 eV and the anion's p down by up to 0.6 in the five where those were compared, while another choice of orbitals often changes a share by 10 to 60% of itself."}, "notes": ["Our DFT code projects the states on free atoms' orbitals, made orthogonal by Löwdin's method, and our own script averages over energy, so counts and shares are approximate.", "A shell's centre is the mean energy of the middle 80% of its filled states, over all its element's atoms, and its marks are the means around their 10% and 90% points. Its count includes its share of the bonds, so a formally empty shell has one too.", "What a shell has below the lowest energy that is counted, as in the 2s bands of N, O and F, is left out, so its count can be short.", "Energies are from the valence-band top, and states are counted down to −12 eV. A shell may have gaps between its marks, so its centre is a mean and needn't be a level. Weight in a distant band can pull a mark far out, and the centre too.", "The U lowers the filled states of the shell that it acts on and raises the empty ones, so these figures depend on its size.", "The shares of the highest filled and the lowest empty state are means over any states that are degenerate with them. Those within 0.3 eV can differ, since a flatter band nearby can outweigh that state.", "The rest of the states lies in shells that aren't named, such as most elements' outer s, or in no orbital, as between the atoms. Most metals' empty p shells aren't projected on, so their neighbours' counts and shares take in part of that weight.", "The empty d shell of Ca is projected on for the shares, and not for the counts.", "The d shells of Ca and Y are wide enough to take in part of the neighbours' states, so their weight in the filled states can be too high.", "The remaining notes are on the crystal's structure and ground state.", "r²SCAN+U can choose the wrong magnetic order, or give one to a crystal that really has none.", "With a U, an order of the d orbitals can distort a crystal far more than it really does."], "caution": "The crystal's structure or ground state is in some doubt; see the notes after the results.", "values": {"filled_shells": {"Y 4d": {"electrons_per_atom": 1.1, "centre_eV": -4.95, "lower_mark_eV": -6.5, "upper_mark_eV": -3.1}, "Cr 3d": {"electrons_per_atom": 3.9, "centre_eV": -5.8, "lower_mark_eV": -6.8, "upper_mark_eV": -3.2}, "O 2p": {"electrons_per_atom": 4.8, "centre_eV": -4.42, "lower_mark_eV": -6.4, "upper_mark_eV": -2.7}}, "shares_within_0.3_eV_of_the_valence_band_top_percent": {"Cr 3d": 47, "O 2p": 44, "Y 4d": 3, "Ca 3d": 1, "the rest": 5}, "shares_within_0.3_eV_of_the_conduction_band_bottom_percent": {"Cr 3d": 54, "O 2p": 37, "Y 4d": 2, "Ca 3d": 2, "the rest": 5}, "shares_of_the_highest_filled_state_percent": {"O 2p": 49, "Cr 3d": 45, "Y 4d": 2, "Ca 3d": 1, "the rest": 4}, "shares_of_the_lowest_empty_state_percent": {"Cr 3d": 58, "O 2p": 31, "Y 4d": 3, "Ca 3d": 2, "the rest": 7}, "other_spins_edge_below_the_valence_band_top_eV": 2.2, "other_spins_edge_above_the_conduction_band_bottom_eV": 0.17, "top_and_bottom_have_opposite_spins": false}, "structure": {"cell": {"a": 6.251, "b": 10.078, "c": 10.126}, "sites": [["Ca", "4a", 0, 0, 0], ["Y", "4d", 0.25, 0.25, 0.75], ["Cr", "4b", 0, 0, 0.5], ["Cr", "4c", 0.25, 0.25, 0.25], ["O", "16k", 0.0854, 0.161, 0.1602], ["O", "16k", 0.1662, 0.0911, 0.596]], "relaxed_in": "r²SCAN+U (U = 1 eV on Cr)", "starting_structure": "a calculated one from the Alexandria database"}, "ground_state": {"method": "r²SCAN+U", "program": "our DFT code", "energy_above_hull_meV_per_atom": 21, "magnetic_order": "ferromagnetic", "kind_of_order_is_decided_in_this_method": false}, "notes_on_the_results": {"notes": ["The remaining notes are on the crystal's structure and ground state.", "The crystal's structure is within 0.1 Å of space group I-4m2.", "The crystal's relaxation began in space group I-4m2 with 12 atoms in the primitive cell, and didn't keep that symmetry.", "The magnetic order is undecided, since the lowest states are too close to rank with confidence.", "The electrons with a U may settle in several states, and this is the lowest that a search found in this cell.", "In our tests on oxides of tetravalent or pentavalent Cr, so narrow a gap in r²SCAN with a U was typically a quarter of HSE06's. So it may be several times too narrow, though the only one that we could set against measurement was too wide."]}, "run_times": {"this_property": ["Our DFT code, r²SCAN+U single point with density of states, 2 runs (12 atoms, 6×6×6 k-mesh, 12×12×12 k-mesh for the density of states, spin-polarised): 57 to 78 s each on 16 vCPUs (AMD EPYC).", "Of these, the runs added for the analysis of the shells (methods run: r²SCAN+U) used 21 vCPU-minutes.", "Of these, the runs added for the analysis of the band edges (methods run: r²SCAN+U) used 15 vCPU-minutes.", "A calculation may also rest on runs that weren't added for it."]}}